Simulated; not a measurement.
{"formula": "Sc5Rh6Ga", "space_group": "Immm", "property": "Bader charges", "method": {"name": "r²SCAN, with Bader's analysis of the density", "program": "our DFT code", "known_error": "In our tests on over 100 crystals, our DFT code's and VASP's mean charges of an element differed by 0.01 e in the median, and by about 0.3 e at most, in perchlorates, where our DFT code's match a calculation with all the electrons."}, "notes": ["Sites are numbered by element in the order of the structure's list, and are given only where an element's atoms differ by 0.05 e or more.", "A Bader charge is not an oxidation state: in a salt it's usually smaller, and in an alloy it also counts how the atoms share the space.", "Our own script averages the atoms' charges, and gives any maximum of the density on a bond between two like atoms of a non-metal or metalloid to those atoms.", "Electrons between the atoms, as in an electride, count as an atom's unless the density has a maximum there."], "values": {"mean_charges_e": {"Sc": 1.57, "Rh": -1.35, "Ga": 0.27}, "charges_of_unlike_sites_e": {"Rh1": -1.27, "Rh2": -1.4}, "mean_basin_volumes_Å3": {"Sc": 9.8, "Rh": 21.4, "Ga": 13.8}}, "structure": {"cell": {"a": 4.477, "b": 6.372, "c": 13.412}, "sites": [["Sc", "2a", 0, 0, 0], ["Sc", "4i", 0, 0, 0.3406], ["Sc", "4j", 0.5, 0, 0.1691], ["Rh", "4h", 0, 0.2504, 0.5], ["Rh", "8l", 0, 0.2515, 0.165], ["Ga", "2d", 0.5, 0, 0.5]], "relaxed_in": "r²SCAN", "starting_structure": "a calculated one from the Alexandria database"}, "ground_state": {"method": "r²SCAN", "program": "our DFT code", "energy_above_hull_meV_per_atom": 19, "magnetic_order": "none"}, "run_times": {"this_property": ["Our DFT code, r²SCAN single point with Bader charges (12 atoms, 480 k-points): 11 s on 16 vCPUs (AMD EPYC)."]}}